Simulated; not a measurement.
{"formula": "BaPb2Sb2", "space_group": "R-3m", "property": "orbital make-up of the electronic states", "method": {"name": "r²SCAN+rVV10, with Löwdin's projections of the states", "program": "our DFT code", "known_error": "In our tests on 61 crystals, our DFT code and VASP agreed within 0.05 eV on a centre and 1 point on a share nine times in ten, but another choice of orbitals often changes a share by 10 to 60% of itself, and typically moves a centre by 0.1 eV, or by 0.3 for an early metal's d and 0.7 for a metal's p."}, "notes": ["Our DFT code projects the states on free atoms' orbitals, made orthogonal by Löwdin's method, and our own script averages over energy, so counts and shares are approximate.", "A shell's centre is the mean energy of the middle 80% of its filled states, over all its element's atoms, and its marks are the means around their 10% and 90% points. Its count includes its share of the bonds, so a formally empty shell has one too.", "Energies are from the Fermi level, and states are counted down to −17 eV. A shell may have gaps between its marks, so its centre is a mean and needn't be a level. Weight in a distant band can pull a mark far out, and the centre too.", "Densities of states are of both spins, and are converged to about 5%, except beside narrow peaks and in dips. Those at the Fermi level are averaged over about 0.1 eV, so beside a steep edge they take in its tail.", "The rest of the states lies in shells that aren't named, such as most elements' outer s, or in no orbital, as between the atoms. Most metals' empty p shells aren't projected on, so their neighbours' counts and shares take in part of that weight.", "The empty d shell of Ba is projected on for the shares, and not for the counts.", "The d shell of Ba is wide enough to take in part of the neighbours' states, so its weight at the Fermi level can be too high.", "These states are calculated without spin–orbit coupling, which would split Ba 5p, Pb 6p and Sb 5p."], "caution": "The crystal's structure or ground state is in some doubt; see the notes after the results.", "values": {"filled_shells": {"Ba 5p": {"electrons_per_atom": 6.0, "centre_eV": -14.02, "lower_mark_eV": -14.2, "upper_mark_eV": -13.6}, "Pb 6s": {"electrons_per_atom": 1.8, "centre_eV": -8.48, "lower_mark_eV": -10.7, "upper_mark_eV": -3.7}, "Pb 6p": {"electrons_per_atom": 2.1, "centre_eV": null, "lower_mark_eV": null, "upper_mark_eV": -1.4}, "Sb 5s": {"electrons_per_atom": 1.7, "centre_eV": -9.09, "lower_mark_eV": -10.8, "upper_mark_eV": -6.8}, "Sb 5p": {"electrons_per_atom": 3.9, "centre_eV": -2.21, "lower_mark_eV": -5.5, "upper_mark_eV": -1.1}}, "states_at_the_fermi_level_per_eV_per_atom": 0.009, "mean_states_per_eV_per_atom_in_ranges_from_the_fermi_level": {"−1.5 to 0 eV": 0.37, "−0.3 to 0 eV": 0.028, "0 to 0.3 eV": 0.016, "0 to 1.5 eV": 0.38}, "shares_at_the_fermi_level_percent": {"Sb 5p": 51, "Pb 6p": 26, "Pb 6s": 12, "Sb 5s": 5, "Ba 5d": 3, "the rest": 3}, "states_at_the_fermi_level_per_eV_per_atom_of_its_element": {"Ba 5d": 0.001, "Pb 6s": 0.003, "Pb 6p": 0.006, "Sb 5s": 0.001, "Sb 5p": 0.012}}, "structure": {"cell": {"a": 4.645, "c": 29.149}, "sites": [["Ba", "3a", 0, 0, 0], ["Pb", "6c", 0, 0, 0.2077], ["Sb", "6c", 0, 0, 0.409]], "relaxed_in": "r²SCAN+rVV10", "starting_structure": "a calculated one from the Alexandria database"}, "ground_state": {"method": "r²SCAN+rVV10", "program": "our DFT code", "energy_above_hull_meV_per_atom": 0, "magnetic_order": "none"}, "notes_on_the_results": {"notes": ["Part of Pb 6p lies far down, among the s bands, which pull its lower mark down to −9.0 eV, and can pull its centre too, which comes out at −3.12 eV, so neither is given as a value.", "Within 1.5 eV of the Fermi level the density of states, per eV and atom and averaged over about 0.1 eV, is highest (1.22) at the upper end of that range. Within 1.5 eV of the Fermi level it is lowest (0.005) at +0.05 eV.", "The remaining notes are on the crystal's structure and ground state.", "The ground state's bands, in r²SCAN+rVV10, touch or overlap only slightly, and that functional can close a real gap."]}, "run_times": {"this_property": ["Our DFT code, r²SCAN+rVV10 single point with density of states, 2 runs (5 atoms, 9×9×9 k-mesh, 17×17×17 k-mesh for the density of states): 31 to 43 s each on 16 vCPUs (Intel Xeon).", "Of these, the runs added for the analysis of the shells (methods run: r²SCAN+rVV10) used 8.3 vCPU-minutes.", "Of these, the runs added for the analysis of the Fermi level (methods run: r²SCAN+rVV10) used 11 vCPU-minutes.", "A calculation may also rest on runs that weren't added for it."]}}